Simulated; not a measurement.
{"formula": "Zr2ON2", "space_group": "P1", "property": "orbital make-up of the electronic states", "method": {"name": "r²SCAN, with Löwdin's projections of the states", "program": "our DFT code", "known_error": "In our tests on 61 crystals, our DFT code and VASP agreed within 0.05 eV on a centre and 1 point on a share nine times in ten, but another choice of orbitals often changes a share by 10 to 60% of itself, and typically moves a centre by 0.1 eV, or by 0.3 for an early metal's d and 0.7 for a metal's p."}, "notes": ["Our DFT code projects the states on free atoms' orbitals, made orthogonal by Löwdin's method, and our own script averages over energy, so counts and shares are approximate.", "A shell's centre is the mean energy of the middle 80% of its filled states, over all its element's atoms, and its marks are the means around their 10% and 90% points. Its count includes its share of the bonds, so a formally empty shell has one too.", "What a shell has below the lowest energy that is counted, as in the 2s bands of N, O and F, is left out, so its count can be short.", "Energies are from the valence-band top, and states are counted down to −12 eV. A shell may have gaps between its marks, so its centre is a mean and needn't be a level. Weight in a distant band can pull a mark far out, and the centre too.", "The shares of the highest filled and the lowest empty state are means over any states that are degenerate with them. Those within 0.3 eV can differ, since a flatter band nearby can outweigh that state.", "The rest of the states lies in shells that aren't named, such as most elements' outer s, or in no orbital, as between the atoms. Most metals' empty p shells aren't projected on, so their neighbours' counts and shares take in part of that weight.", "The remaining notes are on the crystal's structure and ground state.", "The gap in r²SCAN is typically 20 to 30% too narrow, by our tests."], "values": {"filled_shells": {"Zr 4d": {"electrons_per_atom": 1.9, "centre_eV": -3.13, "lower_mark_eV": -4.8, "upper_mark_eV": -1.2}, "O 2p": {"electrons_per_atom": 4.9, "centre_eV": -3.88, "lower_mark_eV": -5.0, "upper_mark_eV": -1.6}, "N 2p": {"electrons_per_atom": 4.2, "centre_eV": -2.03, "lower_mark_eV": -3.9, "upper_mark_eV": -0.6}}, "shares_within_0.3_eV_of_the_valence_band_top_percent": {"N 2p": 80, "Zr 4d": 10, "O 2p": 5, "the rest": 4}, "shares_within_0.3_eV_of_the_conduction_band_bottom_percent": {"Zr 4d": 91, "N 2p": 6, "O 2p": 2, "the rest": 2}, "shares_of_the_highest_filled_state_percent": {"N 2p": 83, "Zr 4d": 9, "O 2p": 4, "the rest": 4}, "shares_of_the_lowest_empty_state_percent": {"Zr 4d": 93, "N 2p": 5, "O 2p": 1, "the rest": 1}}, "structure": {"cell": {"a": 8.774, "b": 8.786, "c": 8.789, "alpha": 109.6, "beta": 109.26, "gamma": 109.44}, "sites": [["Zr", "1a", 0, 0, 0], ["Zr", "1a", 0.0034, 0.5023, 0.5086], ["Zr", "1a", 0.0374, 0.2762, 0.8171], ["Zr", "1a", 0.2107, 0.24, 0.5273], ["Zr", "1a", 0.24, 0.5199, 0.2684], ["Zr", "1a", 0.2491, 0.0203, 0.7968], ["Zr", "1a", 0.2895, 0.8143, 0.0406], ["Zr", "1a", 0.4708, 0.7875, 0.7543], ["Zr", "1a", 0.5005, 0.0689, 0.571], ["Zr", "1a", 0.5059, 0.5633, 0.0815], ["Zr", "1a", 0.5321, 0.2773, 0.3246], ["Zr", "1a", 0.719, 0.7393, 0.5372], ["Zr", "1a", 0.7426, 0.5329, 0.7813], ["Zr", "1a", 0.761, 0.031, 0.2987], ["Zr", "1a", 0.7841, 0.3137, 0.0376], ["Zr", "1a", 0.9555, 0.7693, 0.2472], ["O", "1a", 0.0234, 0.7522, 0.0228], ["O", "1a", 0.2209, 0.9876, 0.5156], ["O", "1a", 0.2674, 0.4945, 0.5251], ["O", "1a", 0.2957, 0.2985, 0.8167], ["O", "1a", 0.4847, 0.7979, 0.515], ["O", "1a", 0.526, 0.7949, 0.0152], ["O", "1a", 0.7369, 0.2526, 0.2378], ["O", "1a", 0.7844, 0.2876, 0.7727], ["N", "1a", 0.0084, 0.2571, 0.0565], ["N", "1a", 0.0272, 0.5784, 0.3054], ["N", "1a", 0.2119, 0.7554, 0.7563], ["N", "1a", 0.2399, 0.5606, 0.0448], ["N", "1a", 0.2827, 0.0712, 0.0581], ["N", "1a", 0.4766, 0.4832, 0.2741], ["N", "1a", 0.4798, 0.3012, 0.552], ["N", "1a", 0.5143, 0.0141, 0.3233], ["N", "1a", 0.5252, 0.061, 0.8295], ["N", "1a", 0.7062, 0.5154, 0.0116], ["N", "1a", 0.7158, 0.766, 0.7989], ["N", "1a", 0.7595, 0.8004, 0.3275], ["N", "1a", 0.7959, 0.5384, 0.5584], ["N", "1a", 0.9796, 0.2701, 0.5583], ["N", "1a", 0.9809, 0.9956, 0.7375], ["N", "1a", 0.9947, 0.0402, 0.2563]], "relaxed_in": "r²SCAN", "starting_structure": "a calculated one from the Materials Project"}, "ground_state": {"method": "r²SCAN", "program": "our DFT code", "energy_above_hull_meV_per_atom": 0, "magnetic_order": "none"}, "run_times": {"this_property": ["Our DFT code, r²SCAN single point with density of states (40 atoms, 4×4×4 k-mesh, 8×8×8 k-mesh for the density of states): 11 min on 16 vCPUs (AMD EPYC)."]}}